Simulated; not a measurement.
{"formula": "Sr2Zn3F10", "space_group": "C2/m", "property": "lattice thermal conductivity", "of": {"temperature_K": 300}, "method": {"name": "harmonic phonons by finite displacements in r²SCAN", "program": "Our DFT code for the forces and phonopy 4.13 for the interpolation, with our own scripts for the force constants and sums", "known_error": "In our tests of r²SCAN, 11 of 136 crystals with a measured structure had an imaginary mode, and in 7 crystals whose lowest mode was at 20i to 73i cm⁻¹, VASP's lay within 9 cm⁻¹ of it."}, "notes": ["Wavevectors q are in the reciprocal axes of the conventional cell.", "The remaining notes are on the crystal's structure and ground state.", "The gap of a halide in r²SCAN is typically 25 to 35% too narrow, by our tests."], "values": {"conductivity_W_per_m_K": null}, "structure": {"cell": {"a": 18.15, "b": 5.91, "c": 7.525, "beta": 110.53}, "sites": [["Sr", "4i", 0.1151, 0, 0.7112], ["Sr", "4i", 0.2223, 0, 0.3217], ["Zn", "4g", 0, 0.2377, 0], ["Zn", "4i", 0.3234, 0, 0.9709], ["Zn", "4i", 0.4246, 0, 0.545], ["F", "4e", 0.25, 0.25, 0], ["F", "4h", 0, 0.2632, 0.5], ["F", "4i", 0.0082, 0, 0.1955], ["F", "4i", 0.2584, 0, 0.7018], ["F", "4i", 0.3645, 0, 0.2544], ["F", "4i", 0.4844, 0, 0.8187], ["F", "8j", 0.1158, 0.2255, 0.0454], ["F", "8j", 0.152, 0.2533, 0.4735]], "relaxed_in": "r²SCAN", "starting_structure": "a calculated one from the Alexandria database"}, "ground_state": {"method": "r²SCAN", "program": "our DFT code", "energy_above_hull_meV_per_atom": 36, "magnetic_order": "none"}, "notes_on_the_results": {"notes": ["No conductivity was calculated, since the Boltzmann equation needs every phonon to be real.", "There are imaginary modes at 6 of the 6 wavevectors that were calculated. The lowest calculated mode is 110i cm⁻¹ at the zone-boundary point q = (1, 0, 0). It has 92% of its kinetic energy on F. F moves furthest. So the crystal would distort at 0 K, unless zero-point motion prevents it. Heat can make such a structure stable, which harmonic phonons can't show."]}, "run_times": {"this_property": ["Our DFT code, r²SCAN single point, 234 runs: from 9 s (30 atoms, 48 k-points) to 75 s (60 atoms, 24 k-points) on 16 vCPUs, summing to 1.9 h.", "Our DFT code, r²SCAN DFPT permittivity and Born charges with their ground state (30 atoms, 36 k-points, further k-points of its own for the field's response): 32 s on 16 vCPUs (Intel Xeon).", "phonopy, phonon spectrum and thermal properties from given force constants (30 atoms): 20 s on 4 vCPUs (AMD EPYC).", "phonopy, phonon density of states from given force constants (30 atoms): 9 s on 4 vCPUs (AMD EPYC).", "Together these used 30 vCPU-hours."]}}